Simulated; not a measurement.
{"formula": "HfNb2Se6", "space_group": "C2/m", "property": "orbital make-up of the electronic states", "method": {"name": "r²SCAN+rVV10, with Löwdin's projections of the states", "program": "our DFT code", "known_error": "In our tests on 61 crystals, our DFT code and VASP agreed within 0.05 eV on a centre and 1 point on a share nine times in ten, but another choice of orbitals often changes a share by 10 to 60% of itself, and typically moves a centre by 0.1 eV, or by 0.3 for an early metal's d and 0.7 for a metal's p."}, "notes": ["Our DFT code projects the states on free atoms' orbitals, made orthogonal by Löwdin's method, and our own script averages over energy, so counts and shares are approximate.", "A shell's centre is the mean energy of the middle 80% of its filled states, over all its element's atoms, and its marks are the means around their 10% and 90% points. Its count includes its share of the bonds, so a formally empty shell has one too.", "Energies are from the Fermi level, and states are counted down to −17 eV. A shell may have gaps between its marks, so its centre is a mean and needn't be a level. Weight in a distant band can pull a mark far out, and the centre too.", "Densities of states are of both spins, and are converged to about 5%, except beside narrow peaks and in dips. Those at the Fermi level are averaged over about 0.1 eV, so beside a steep edge they take in its tail.", "The rest of the states lies in shells that aren't named, such as most elements' outer s, or in no orbital, as between the atoms. Most metals' empty p shells aren't projected on, so their neighbours' counts and shares take in part of that weight.", "These states are calculated without spin–orbit coupling, which would split Hf 5d and Se 4p."], "caution": "The crystal's structure or ground state is in some doubt; see the notes after the results.", "structure": {"cell": {"a": 13.89, "b": 3.582, "c": 8.83, "beta": 108.61}, "sites": [["Hf", "2a", 0, 0, 0], ["Nb", "4i", 0.3251, 0, 0.6515], ["Se", "4i", 0.0306, 0, 0.3136], ["Se", "4i", 0.3123, 0, 0.3551], ["Se", "4i", 0.3557, 0, 0.967]], "relaxed_in": "r²SCAN+rVV10", "starting_structure": "a calculated one from the Alexandria database"}, "values": {"filled_shells": {"Hf 5d": {"electrons_per_atom": 2.8, "centre_eV": null, "lower_mark_eV": null, "upper_mark_eV": -1.6}, "Nb 4d": {"electrons_per_atom": 4.0, "centre_eV": null, "lower_mark_eV": null, "upper_mark_eV": -0.4}, "Se 4p": {"electrons_per_atom": 4.4, "centre_eV": -3.19, "lower_mark_eV": -5.0, "upper_mark_eV": -1.4}}, "states_at_the_fermi_level_per_eV_per_atom": 0.3, "mean_states_per_eV_per_atom_in_ranges_from_the_fermi_level": {"−1.5 to 0 eV": 0.36, "−0.3 to 0 eV": 0.37, "0 to 0.3 eV": 0.41, "0 to 1.5 eV": 0.42}, "shares_at_the_fermi_level_percent": {"Nb 4d": 61, "Se 4p": 31, "Hf 5d": 4, "the rest": 4}, "states_at_the_fermi_level_per_eV_per_atom_of_its_element": {"Hf 5d": 0.11, "Nb 4d": 0.81, "Se 4p": 0.14}}, "ground_state": {"method": "r²SCAN+rVV10", "program": "our DFT code", "energy_above_hull_meV_per_atom": 52, "magnetic_order": "antiferromagnetic"}, "notes_on_the_results": {"notes": ["Part of Hf 5d lies far down, among the s bands, which pull its lower mark down to −11.2 eV, and can pull its centre too, which comes out at −3.88 eV, so neither is given as a value.", "Part of Nb 4d lies far down, among the s bands, which pull its lower mark down to −8.3 eV, and can pull its centre too, which comes out at −3.20 eV, so neither is given as a value.", "Within 1.5 eV of the Fermi level the density of states, per eV and atom and averaged over about 0.1 eV, is highest (0.68) at the lower end of that range. Within 1.5 eV of the Fermi level it is lowest (0.22) at −0.80 eV.", "The remaining notes are on the crystal's structure and ground state.", "DFT often gives a metal weak moments that the real one lacks, so this one's may not be real.", "In its magnetic order, a distortion strains the crystal by up to 0.5% and shifts atoms by up to 0.06 Å, which is averaged out in the structure that is given."]}, "run_times": {"this_property": ["Our DFT code, r²SCAN+rVV10 single point with density of states (18 atoms, 150 k-points, 800-point k-mesh for the density of states, spin-polarised): 4.2 min on 16 vCPUs (AMD EPYC)."]}}